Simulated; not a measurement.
{"formula": "Sc2Zn3Ge3", "space_group": "Pmmm", "property": "plasma frequency and Fermi velocity", "method": {"name": "r²SCAN", "program": "The DFT code and BoltzTraP2 26.3.1", "known_error": "In our tests on 28 metals, its plasma frequencies missed the measured ones by 13% in the median and were mostly too high, most of all in the magnets Fe and FeSn, at 1.7 and 2.6 times the measured."}, "notes": ["BoltzTraP2 interpolated the bands from 4692 irreducible k-points. The sums over the Fermi surface are at 300 K, without spin–orbit coupling. The plasma frequency is Drude's, unscreened. All electrons are taken to have one mean free path λ, which isn't calculated. Correlations that make electrons heavier are left out."], "values": {"plasma_frequency_eV": 5.54, "rms_fermi_velocity_1e5_m_per_s": 7.36, "resistivity_times_mean_free_path_1e-16_ohm_m2": 13.0, "lowest_plasma_frequency_eV": 5.4, "highest_plasma_frequency_eV": 5.71, "resistivity_times_mean_free_path_along_best_axis_1e-16_ohm_m2": 12.4, "resistivity_times_mean_free_path_along_worst_axis_1e-16_ohm_m2": 14.0}, "structure": {"cell": {"a": 4.048, "b": 4.185, "c": 7.87}, "sites": [["Sc", "2q", 0, 0, 0.257], ["Zn", "1e", 0, 0.5, 0], ["Zn", "2t", 0.5, 0.5, 0.2384], ["Ge", "1b", 0.5, 0, 0], ["Ge", "1d", 0.5, 0, 0.5], ["Ge", "1g", 0, 0.5, 0.5]], "relaxed_in": "r²SCAN", "starting_structure": "a calculated one from the Alexandria database"}, "ground_state": {"method": "r²SCAN", "program": "dft", "energy_above_hull_meV_per_atom": 79, "magnetic_order": "none"}, "notes_on_the_results": {"notes": ["The plasma frequency is 5.71 eV along c, 5.51 along b and 5.40 along a, with a root mean square of 5.54. On their own k-mesh, these sums have 0.36 states per eV and atom at the Fermi level.", "The resistivity times λ is 12.4 × 10⁻¹⁶ Ω m² along b, 12.7 along c and 14.0 along a, with a harmonic mean of 13.0."]}, "run_times": {"this_property": ["r²SCAN single point with band energies (8 atoms, 336 k-points, bands at 107 k-points): 19 s on 4 vCPUs (AMD EPYC).", "r²SCAN single point with band energies, 9 runs (8 atoms, 336 k-points): from 7 s (bands at 320 k-points) to 30 s (bands at 2,346 k-points) on 16 vCPUs (AMD EPYC), summing to 2.3 min.", "BoltzTraP2, band interpolation and Boltzmann transport, 4 runs (8 atoms, 4 bands): from 8 s (107 irreducible k-points) to 26 s (1,716 irreducible k-points) on 4 vCPUs (AMD EPYC), summing to 57 s.", "BoltzTraP2, band interpolation and Boltzmann transport (8 atoms, 4 bands, 4,692 irreducible k-points): 76 s on 32 vCPUs (AMD EPYC).", "Together these used 82 vCPU-minutes."]}}